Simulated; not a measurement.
{"formula": "Zn3MnO4", "space_group": "Pmn2_1", "property": "dielectric response", "method": {"name": "r²SCAN+U (U = 1.7 eV on Mn) finite displacements for the vibrations and the Born charges, by forces and Berry phases, and HSE06 perturbation theory for the electronic permittivity, at 0 K, in its magnetic order", "program": "dft", "known_error": "In our tests of this method on magnetic insulators in which HSE06 gave a value, most of them with a U, the electronic permittivity was typically 5% from the measured one (12 crystals, whose mean errors reached 10%), and the static one typically 7% (15, many measured at room temperature, whose mean errors reached 21%)."}, "notes": ["Perturbation theory here doesn't take r²SCAN with spin, so the electronic permittivity is HSE06's, on the same structure.", "The indices and the reflectance, at normal incidence, hold well below the gap and above the vibrations, and the polarisability is by Clausius and Mossotti's relation. A single permittivity is a mean over directions, and the single index and the reflectance follow from the mean electronic permittivity. The principal indices are listed lowest first, and the birefringence is their spread.", "Tensors have x along a and y in the plane of a and b, and a Born tensor is that of the atom at its site's listed position, with a row for each direction of the field. An element's sites are numbered in the structure's order.", "The listed frequencies are harmonic, at Γ and transverse, with each degenerate set given once. Stability away from Γ wasn't calculated.", "The static permittivity is for a cell that keeps its shape, so it leaves out any part from a piezoelectric strain.", "The remaining notes are on the crystal's structure and ground state.", "In our tests on oxides of divalent Mn or Ni, the gap in r²SCAN with a U was mostly too narrow, by up to 1.8 eV.", "r²SCAN+U can choose the wrong magnetic order, or give one to a crystal that really has none."], "caution": "Some of these results are doubtful; see the notes after them.", "values": {"static_permittivity": 8.59, "electronic_permittivity": 3.8, "ionic_permittivity": 4.79, "refractive_index": 1.95, "principal_refractive_indices": [1.944, 1.946, 1.959], "birefringence": 0.015, "reflectance_below_the_gap": 0.104, "electronic_polarisability_Å3_per_formula_unit": 11.3, "static_permittivity_tensor": [[8.34, 0, 0], [0, 8.32, 0], [0, 0, 9.11]], "electronic_permittivity_tensor": [[3.78, 0, 0], [0, 3.79, 0], [0, 0, 3.84]], "born_charges_e": [{"site": "Zn1", "mean": 2.09, "tensor": [[2.04, 0, 0], [0, 2.12, -0.01], [0, 0.02, 2.12]]}, {"site": "Zn2", "mean": 2.1, "tensor": [[2.12, 0.01, -0.01], [-0.02, 2.07, 0], [0.02, -0.01, 2.12]]}, {"site": "Mn", "mean": 2.18, "tensor": [[2.15, 0, 0], [0, 2.17, 0], [0, 0, 2.23]]}, {"site": "O1", "mean": -2.12, "tensor": [[-2.11, 0, 0], [0, -2.1, 0], [0, 0, -2.14]]}, {"site": "O2", "mean": -2.13, "tensor": [[-2.11, 0, 0], [0, -2.13, 0], [0, 0, -2.16]]}, {"site": "O3", "mean": -2.11, "tensor": [[-2.1, 0, 0], [0.01, -2.09, 0.01], [0, 0, -2.14]]}], "infrared_active_frequencies_cm-1": [91, 118, 119, 124, 125, 132, 162, 164, 167, 168, 214, 233, 238, 246, 257, 259, 371, 392, 393, 410, 421, 427, 444, 450, 454, 461, 477, 484, 488, 504, 513, 516, 533, 535, 541], "permittivity_that_each_adds": [0.0, 0.0, 0.0, 0.0, 0.0, 0.0, 0.0, 0.0, 0.0, 0.0, 0.0, 0.0, 0.0, 0.0, 0.0, 0.0, 1.74, 1.51, 1.49, 0.01, 0.0, 0.01, 0.0, 0.0, 0.02, 0.01, 0.0, 0.0, 0.0, 0.0, 0.0, 0.0, 0.0, 0.0, 0.0], "other_optical_frequencies_cm-1": [84, 90, 118, 159, 223, 415, 422, 438, 487, 530], "highest_polar_longitudinal_frequency_cm-1": 584}, "structure": {"cell": {"a": 6.547, "b": 5.672, "c": 5.264}, "sites": [["Zn", "2a", 0, 0.1719, 0], ["Zn", "4b", 0.2494, 0.665, 0.0007], ["Mn", "2a", 0, 0.8353, 0.5005], ["O", "2a", 0, 0.1793, 0.6243], ["O", "2a", 0, 0.8371, 0.1067], ["O", "4b", 0.2434, 0.3379, 0.1253]], "relaxed_in": "r²SCAN+U (U = 1.7 eV on Mn)", "starting_structure": "a calculated one from the Alexandria database"}, "ground_state": {"method": "r²SCAN+U", "program": "dft", "energy_above_hull_meV_per_atom": 12, "magnetic_order": "ferromagnetic", "kind_of_order_is_decided_in_this_method": false}, "notes_on_the_results": {"notes": ["Of the 4.79 that the ions add to the mean permittivity, 1.74 comes from the vibration at 371 cm⁻¹ (kinetic energy 80% O and 13% Zn), 1.51 from that at 392 cm⁻¹ (80% O and 15% Zn) and 1.49 from that at 393 cm⁻¹ (80% O and 14% Zn). The polar vibrations' mean frequency, weighted by what each adds and taken over inverse squares, is 385 cm⁻¹.", "The lowest optical vibration's kinetic energy is 66% Zn, 19% Mn and 15% O, and the highest one's 95% O.", "Where the gap without exact exchange is narrow or closed, as it is here, HSE06's electronic permittivity can be far off.", "A comparison in PBEsol, with a U of 3.9 eV on Mn, on the crystal relaxed again, gave no result. In PBEsol+U the least direct gap is only 0.25 eV, under our limit of 0.3 eV, below which the response to a field may not be converged. That relaxation, and any run in PBEsol with phonons or Berry phases, count in this record's times, but not in its values.", "The remaining notes are on the crystal's structure and ground state.", "The magnetic order is undecided, since the lowest states are too close to rank with confidence.", "The gap depends on the order: in r²SCAN+U and on the same k-points, another state, with opposed spins and no net moment, has a gap that is 0.39 eV wider."]}, "run_times": {"this_property": ["r²SCAN+U finite-difference Γ-point phonons with their ground state (16 atoms, 200 k-points, spin-polarised): 5.2 min on 16 vCPUs (AMD EPYC).", "r²SCAN+U single point with Berry-phase polarisation, 29 runs (16 atoms, 294 k-points, spin-polarised): 15 to 87 s each on 16 vCPUs, summing to 25 min.", "HSE06 single point (16 atoms, 48 k-points, spin-polarised): 37 s on 16 vCPUs (AMD EPYC).", "HSE06 DFPT permittivity and Born charges with their ground state (16 atoms, 48 k-points, 384-point k-mesh for the field's response in a reduced basis, 18-point k-mesh for the exact exchange in that response, spin-polarised): 71 min on 32 vCPUs (Intel Xeon).", "PBEsol+U single point, 6 runs (16 atoms, spin-polarised): from 14 s (36 k-points, light settings) to 67 s (256 k-points) on 4 vCPUs (Intel Xeon), summing to 3.3 min.", "PBEsol+U search for the lowest filling of the orbitals, 2 runs (16 atoms, 3×3×3 k-mesh, spin-polarised, light settings): 16 to 89 s each on 4 vCPUs (Intel Xeon).", "PBEsol+U relaxation (16 atoms, 96 k-points, spin-polarised, 5 steps): 16 s on 16 vCPUs (AMD EPYC).", "PBEsol+U single point with band energies (16 atoms, 200 k-points, bands at 138 k-points, spin-polarised): 22 s on 16 vCPUs (AMD EPYC).", "PBEsol+U single point with band energies, 2 runs (16 atoms, 200 k-points, spin-polarised): 41 s (bands at 4 k-points) and 62 s (bands at 12 k-points) on 4 vCPUs (Intel Xeon).", "Together these used 47 vCPU-hours."]}}